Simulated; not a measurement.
{"series": "Wet etching by HCl, with 3 further water molecules: Si–OSiH₃, with F or OSiH₃ on the centre", "what_changes": "the number of OSiH₃ groups on the centre", "about": "These values are gathered from the members' own records, and the series may have further members that aren't given here. A pair of members is compared in the methods that have both. The methods disagree on it if two put it in opposite orders, each by more than any stated margin, and it's otherwise too close to tell if one is within that margin. Signs are counted likewise. A percentage is null where the mean size is within the margin. Agreement between methods doesn't show that they're right.", "quantities": [{"quantity": "the free-energy barrier at 25 °C, in kJ/mol, as the largest rise from the separate reactants, their complex or an intermediate", "methods_and_checks": ["Each cluster is a free molecule, whose name gives the bond that breaks after a dash, or as atoms 1 and 2 of its SMILES, and one step's rate isn't a film's etch rate. The functionals' values are def2-TZVPD single points by PySCF 2.15.1, in SMD water unless another continuum is named, on B3LYP-D4's structures, which a learned potential proposed, and with B3LYP-D4's vibrations. Any CCSD(T) is Psi4 1.11's DLPNO, with MP2's correction to the basis limit and ωB97M-V's solvation. The separate reactants are the cluster alone, and the etchant with its waters, each at 1 mol/L but for water, which is pure. Every method's barrier is along the path whose top is the lowest found by ωB97M-V, though it may start from a minimum beside that path, and every method's highest free energy is on that same path, which needn't be the lowest by the other methods. These calculations missed their check against measurements. ωB97M-V's barriers are 13 kJ/mol (17%) off on average for molecules in water, and order 49 of 53 clearly different pairs rightly, but its differences are about as far off as the measured ones are large. Against films' etch rates it's 27 kJ/mol (30%) off for Si, Ge and their compounds, and 44 (54%) too low for metals' oxides. It orders only 24 of 35 clear pairs of films rightly, and wrongly makes nitride faster than silica in dilute HF, and Ge slower than Si in H₂O₂.", "The etchant's parts start together, and the cost of bringing them together from a dilute bath is left out."], "members": [{"member": "SiF₃–OSiH₃", "note": "Associative. Its zero leaves out the coming together of Cl⁻ and H₃O⁺ from a dilute bath, whose free energy is +22 kJ/mol by ωB97M-V at 1 mol/L, from three waters round each.", "ωB97M-V": 75.0, "PBE0-D3(BJ)": 83.8, "r²SCAN-D4": 79.3, "LC-ωPBE-D3(BJ)": 76.5, "CCSD(T)": 84.6, "ωB97M-V in C-PCM": 87.7}, {"member": "Si(OSiH₃)F₂–OSiH₃", "note": "Associative. Its zero leaves out the coming together of Cl⁻ and H₃O⁺ from a dilute bath, whose free energy is +22 kJ/mol by ωB97M-V at 1 mol/L, from three waters round each.", "ωB97M-V": 89.6, "PBE0-D3(BJ)": 104.0, "r²SCAN-D4": 99.6, "LC-ωPBE-D3(BJ)": 93.5, "CCSD(T)": 102.5, "ωB97M-V in C-PCM": 97.2}, {"member": "Si(OSiH₃)₂F–OSiH₃", "note": "Associative. Its zero leaves out the coming together of Cl⁻ and H₃O⁺ from a dilute bath, whose free energy is +22 kJ/mol by ωB97M-V at 1 mol/L, from three waters round each.", "ωB97M-V": 87.9, "PBE0-D3(BJ)": 97.2, "r²SCAN-D4": 100.0, "LC-ωPBE-D3(BJ)": 89.0, "ωB97M-V in C-PCM": 92.2}], "agreement": {"margin": 4.0, "all methods": {"on_each_member's_sign": {"agree": 3, "disagree": 0}, "on_each_pair's_order": {"agree": 2, "disagree": 0, "too_close_to_tell": 1}}, "PBE0-D3(BJ) against ωB97M-V": {"on_each_member's_sign": {"agree": 3, "disagree": 0}, "on_each_pair's_order": {"agree": 2, "disagree": 0, "too_close_to_tell": 1}, "mean_difference": 10.8, "mean_absolute_difference_as_percent_of_the_mean_size": 12.9, "mean_absolute_difference_in_changes_between_members_as_percent_of_their_mean_size": 38.4}, "r²SCAN-D4 against ωB97M-V": {"on_each_member's_sign": {"agree": 3, "disagree": 0}, "on_each_pair's_order": {"agree": 2, "disagree": 0, "too_close_to_tell": 1}, "mean_difference": 8.8, "mean_absolute_difference_as_percent_of_the_mean_size": 10.5, "mean_absolute_difference_in_changes_between_members_as_percent_of_their_mean_size": 53.4}, "LC-ωPBE-D3(BJ) against ωB97M-V": {"on_each_member's_sign": {"agree": 3, "disagree": 0}, "on_each_pair's_order": {"agree": 2, "disagree": 0, "too_close_to_tell": 1}, "mean_difference": 2.17, "mean_absolute_difference_as_percent_of_the_mean_size": 2.6, "mean_absolute_difference_in_changes_between_members_as_percent_of_their_mean_size": 19.2}, "ωB97M-V in C-PCM against ωB97M-V": {"on_each_member's_sign": {"agree": 3, "disagree": 0}, "on_each_pair's_order": {"agree": 2, "disagree": 0, "too_close_to_tell": 1}, "mean_difference": 8.2, "mean_absolute_difference_as_percent_of_the_mean_size": 9.7, "mean_absolute_difference_in_changes_between_members_as_percent_of_their_mean_size": 57.5}, "CCSD(T) against ωB97M-V": {"on_each_member's_sign": {"agree": 2, "disagree": 0}, "on_each_pair's_order": {"agree": 1, "disagree": 0}, "mean_difference": 11.2, "mean_absolute_difference_as_percent_of_the_mean_size": 13.7, "mean_absolute_difference_in_changes_between_members_as_percent_of_their_mean_size": 22.6}}}, {"quantity": "the path's highest free energy above the separate reactants at 25 °C, in kJ/mol", "methods_and_checks": ["Each cluster is a free molecule, whose name gives the bond that breaks after a dash, or as atoms 1 and 2 of its SMILES, and one step's rate isn't a film's etch rate. The functionals' values are def2-TZVPD single points by PySCF 2.15.1, in SMD water unless another continuum is named, on B3LYP-D4's structures, which a learned potential proposed, and with B3LYP-D4's vibrations. Any CCSD(T) is Psi4 1.11's DLPNO, with MP2's correction to the basis limit and ωB97M-V's solvation. The separate reactants are the cluster alone, and the etchant with its waters, each at 1 mol/L but for water, which is pure. Every method's barrier is along the path whose top is the lowest found by ωB97M-V, though it may start from a minimum beside that path, and every method's highest free energy is on that same path, which needn't be the lowest by the other methods. These calculations missed their check against measurements. ωB97M-V's barriers are 13 kJ/mol (17%) off on average for molecules in water, and order 49 of 53 clearly different pairs rightly, but its differences are about as far off as the measured ones are large. Against films' etch rates it's 27 kJ/mol (30%) off for Si, Ge and their compounds, and 44 (54%) too low for metals' oxides. It orders only 24 of 35 clear pairs of films rightly, and wrongly makes nitride faster than silica in dilute HF, and Ge slower than Si in H₂O₂.", "The etchant's parts start together, and the cost of bringing them together from a dilute bath is left out."], "members": [{"member": "SiF₃–OSiH₃", "ωB97M-V": 75.0, "PBE0-D3(BJ)": 83.8, "r²SCAN-D4": 79.3, "LC-ωPBE-D3(BJ)": 76.5, "CCSD(T)": 84.6, "ωB97M-V in C-PCM": 87.7}, {"member": "Si(OSiH₃)F₂–OSiH₃", "ωB97M-V": 89.6, "PBE0-D3(BJ)": 104.0, "r²SCAN-D4": 99.6, "LC-ωPBE-D3(BJ)": 93.5, "CCSD(T)": 102.5, "ωB97M-V in C-PCM": 97.2}, {"member": "Si(OSiH₃)₂F–OSiH₃", "ωB97M-V": 87.9, "PBE0-D3(BJ)": 97.2, "r²SCAN-D4": 100.0, "LC-ωPBE-D3(BJ)": 89.0, "ωB97M-V in C-PCM": 92.2}], "agreement": {"margin": 4.0, "all methods": {"on_each_member's_sign": {"agree": 3, "disagree": 0}, "on_each_pair's_order": {"agree": 2, "disagree": 0, "too_close_to_tell": 1}}, "PBE0-D3(BJ) against ωB97M-V": {"on_each_member's_sign": {"agree": 3, "disagree": 0}, "on_each_pair's_order": {"agree": 2, "disagree": 0, "too_close_to_tell": 1}, "mean_difference": 10.8, "mean_absolute_difference_as_percent_of_the_mean_size": 12.9, "mean_absolute_difference_in_changes_between_members_as_percent_of_their_mean_size": 38.4}, "r²SCAN-D4 against ωB97M-V": {"on_each_member's_sign": {"agree": 3, "disagree": 0}, "on_each_pair's_order": {"agree": 2, "disagree": 0, "too_close_to_tell": 1}, "mean_difference": 8.8, "mean_absolute_difference_as_percent_of_the_mean_size": 10.5, "mean_absolute_difference_in_changes_between_members_as_percent_of_their_mean_size": 53.4}, "LC-ωPBE-D3(BJ) against ωB97M-V": {"on_each_member's_sign": {"agree": 3, "disagree": 0}, "on_each_pair's_order": {"agree": 2, "disagree": 0, "too_close_to_tell": 1}, "mean_difference": 2.17, "mean_absolute_difference_as_percent_of_the_mean_size": 2.6, "mean_absolute_difference_in_changes_between_members_as_percent_of_their_mean_size": 19.2}, "ωB97M-V in C-PCM against ωB97M-V": {"on_each_member's_sign": {"agree": 3, "disagree": 0}, "on_each_pair's_order": {"agree": 2, "disagree": 0, "too_close_to_tell": 1}, "mean_difference": 8.2, "mean_absolute_difference_as_percent_of_the_mean_size": 9.7, "mean_absolute_difference_in_changes_between_members_as_percent_of_their_mean_size": 57.5}, "CCSD(T) against ωB97M-V": {"on_each_member's_sign": {"agree": 2, "disagree": 0}, "on_each_pair's_order": {"agree": 1, "disagree": 0}, "mean_difference": 11.2, "mean_absolute_difference_as_percent_of_the_mean_size": 13.7, "mean_absolute_difference_in_changes_between_members_as_percent_of_their_mean_size": 22.6}}}, {"quantity": "the free energy of the whole reaction with the neutral reagent, between separate molecules with no explicit water at 25 °C, in kJ/mol", "methods_and_checks": ["Each cluster is a free molecule, whose name gives the bond that breaks after a dash, or as atoms 1 and 2 of its SMILES, and one step's rate isn't a film's etch rate. The functionals' values are def2-TZVPD single points by PySCF 2.15.1, in SMD water unless another continuum is named, on B3LYP-D4's structures, which a learned potential proposed, and with B3LYP-D4's vibrations. Any CCSD(T) is Psi4 1.11's DLPNO, with MP2's correction to the basis limit and ωB97M-V's solvation. The separate reactants are the cluster alone, and the etchant with its waters, each at 1 mol/L but for water, which is pure.", "Against eight measured equilibria, ωB97M-V's net reactions are 28 kJ/mol (109%) too favourable for the four in which HF replaces a borate's OH, and 6 (47%) off on average for the rest."], "members": [{"member": "SiF₃–OSiH₃", "ωB97M-V": 33.2, "PBE0-D3(BJ)": 29.7, "r²SCAN-D4": 31.8, "LC-ωPBE-D3(BJ)": 34.2, "CCSD(T)": 36.4, "ωB97M-V in C-PCM": 39.3}, {"member": "Si(OSiH₃)F₂–OSiH₃", "ωB97M-V": 29.8, "PBE0-D3(BJ)": 26.6, "r²SCAN-D4": 28.9, "LC-ωPBE-D3(BJ)": 30.9, "CCSD(T)": 32.6, "ωB97M-V in C-PCM": 36.3}, {"member": "Si(OSiH₃)₂F–OSiH₃", "ωB97M-V": 21.9, "PBE0-D3(BJ)": 18.2, "r²SCAN-D4": 21.6, "LC-ωPBE-D3(BJ)": 22.5, "CCSD(T)": 24.1, "ωB97M-V in C-PCM": 28.6}], "agreement": {"margin": 4.0, "all methods": {"on_each_member's_sign": {"agree": 3, "disagree": 0}, "on_each_pair's_order": {"agree": 2, "disagree": 0, "too_close_to_tell": 1}}, "PBE0-D3(BJ) against ωB97M-V": {"on_each_member's_sign": {"agree": 3, "disagree": 0}, "on_each_pair's_order": {"agree": 2, "disagree": 0, "too_close_to_tell": 1}, "mean_difference": -3.47, "mean_absolute_difference_as_percent_of_the_mean_size": 12.2, "mean_absolute_difference_in_changes_between_members_as_percent_of_their_mean_size": 4.4}, "r²SCAN-D4 against ωB97M-V": {"on_each_member's_sign": {"agree": 3, "disagree": 0}, "on_each_pair's_order": {"agree": 2, "disagree": 0, "too_close_to_tell": 1}, "mean_difference": -0.867, "mean_absolute_difference_as_percent_of_the_mean_size": 3.1, "mean_absolute_difference_in_changes_between_members_as_percent_of_their_mean_size": 9.7}, "LC-ωPBE-D3(BJ) against ωB97M-V": {"on_each_member's_sign": {"agree": 3, "disagree": 0}, "on_each_pair's_order": {"agree": 2, "disagree": 0, "too_close_to_tell": 1}, "mean_difference": 0.9, "mean_absolute_difference_as_percent_of_the_mean_size": 3.2, "mean_absolute_difference_in_changes_between_members_as_percent_of_their_mean_size": 4.4}, "CCSD(T) against ωB97M-V": {"on_each_member's_sign": {"agree": 3, "disagree": 0}, "on_each_pair's_order": {"agree": 2, "disagree": 0, "too_close_to_tell": 1}, "mean_difference": 2.73, "mean_absolute_difference_as_percent_of_the_mean_size": 9.7, "mean_absolute_difference_in_changes_between_members_as_percent_of_their_mean_size": 8.8}, "ωB97M-V in C-PCM against ωB97M-V": {"on_each_member's_sign": {"agree": 3, "disagree": 0}, "on_each_pair's_order": {"agree": 2, "disagree": 0, "too_close_to_tell": 1}, "mean_difference": 6.43, "mean_absolute_difference_as_percent_of_the_mean_size": 22.7, "mean_absolute_difference_in_changes_between_members_as_percent_of_their_mean_size": 5.3}}}]}